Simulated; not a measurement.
{"material": "amorphous Ge₄₇Se₅₃", "family": "infrared chalcogenide glasses", "design": {"base": "Ge", "second": "Se", "second_percent": 53, "third": null, "third_percent": 0, "fourth": null, "fourth_percent": 0}, "nominal_atomic_percent": {"Ge": 47.0, "Se": 53.0}, "method": "One cell of this glass, which learned potentials quenched from the melt and DFT then relaxed. One cell's values scatter about the glass's. The melts were cooled under a load, which was chosen to bring six trial glasses near their measured densities. So fast a quench leaves more disorder than a real glass has, and the composition may really crystallise or unmix. VASP then calculated the cells in r²SCAN+rVV10 at one k-point, without spin. A cell counts as relaxed if no force is over 0.15 eV/Å. A learned potential proposes how the ions follow a strain or a field, and directions in which it slides are pinned. That can leave one cell's modulus a fifth too high. The moduli are Voigt's averages, an upper bound. Neighbours are counted within 0.4 Å of the sum of their covalent radii but not across four-membered rings, and their means are over the atoms. The mean bond length averages each kind of bond's median. The formation energy is from the elements' crystals and molecules, whose runs had their own cutoff and k-meshes, with no correction. The electrons' responses are plain r²SCAN's. The spectrum is of independent electrons on a finer mesh, with the empty bands raised by HSE06's shift. Tauc's line is fitted where α is 100,000 to 400,000 per cm. The index is at 1550 nm, from that spectrum alone. The index leaves out the defects' absorption, below the Tauc gap or under 0.25 eV in r²SCAN. A nearly gapless cell's index can be a fifth from the others'.", "check_against_measurements": {"summary": "Against measurements on chalcogenide films and glasses, this method's mean error, and its root-mean-square error in a change, were: density 3% low and 4% (32 cases, and 1 with no value); Young's modulus 14% low and 20% (32 cases); index 7% high and 11% (18 cases); dielectric constant κ 4% high and 24% (8 cases, and 2 with no value); Tauc gap 22% low and 29% (27 cases). Over amorphous materials of all sorts, they were 1% high and 2% for 50 bond lengths, and 1% high and 13% for 53 coordination numbers. Between like materials the Tauc gap did no better than predicting no change. There were too few cases to judge dielectric constant κ. No formation energy or thermal conductivity was compared.", "properties": {"density": {"bar": "met", "least_change_taken_as_resolved": "10%"}, "Young's modulus": {"bar": "missed, with an error in a change of 20%, against a bar of 13% and 44% for predicting no change", "least_change_taken_as_resolved": "22%"}, "refractive index": {"bar": "missed, with an error in a change of 11%, against a bar of 3.5% and 22% for predicting no change", "least_change_taken_as_resolved": "13%"}, "mean bond length": {"bar": "missed, with an error in a change of 2.7% among films, against a bar of 2% and 22% for predicting no change", "least_change_taken_as_resolved": "4%"}, "mean coordination number": {"bar": "missed, with an error in a change of 13% (15% among films), against a bar of 10% and 69% for predicting no change", "least_change_taken_as_resolved": "17%"}}, "failed": {"Tauc gap, between like materials": "an error in a change of 29%, against a bar of 9% and 24% for predicting no change"}}, "atoms_in_the_cell": {"Ge": 47, "Se": 53}, "density_g_per_cm3": 4.709, "youngs_modulus_gpa": 26.054, "mean_coordination": 2.92, "mean_bond_length_angstrom": 2.506, "formation_energy_ev_per_atom": -0.133, "static_dielectric_constant": 20.535, "refractive_index": 3.358, "tauc_gap_ev": 1.029, "bulk_modulus_gpa": 19.022, "shear_modulus_gpa": 10.244, "electronic_dielectric_constant": 10.087, "hse06_gap_between_levels_at_gamma_ev": 0.914, "failures": [], "structure_from_the_learned_potential": {"cubic_cell_side_angstrom": 13.808, "positions_angstrom": {"Ge": [[0.155, 10.541, 1.029], [3.651, 7.32, 10.237], [10.47, 2.748, 6.4], [4.789, 12.677, 2.638], [3.712, 6.71, 7.627], [12.565, 0.352, 1.547], [0.249, 5.44, 11.095], [2.348, 12.894, 1.754], [8.502, 8.788, 7.958], [7.383, 5.893, 12.64], [8.241, 0.449, 7.758], [4.891, 6.022, 12.17], [7.152, 11.844, 5.341], [1.821, 1.647, 9.496], [13.637, 9.168, 4.536], [12.034, 1.631, 8.528], [4.754, 3.367, 3.951], [0.664, 0.944, 6.266], [13.746, 11.339, 7.121], [11.07, 6.347, 8.502], [0.267, 12.552, 3.666], [11.579, 9.696, 10.365], [3.252, 7.105, 4.166], [3.321, 11.086, 9.444], [5.627, 0.876, 11.954], [8.843, 8.74, 0.178], [12.801, 5.2, 4.717], [8.478, 3.4, 9.697], [6.055, 13.351, 8.325], [7.491, 11.415, 0.401], [0.058, 8.523, 9.822], [7.033, 9.677, 3.91], [3.687, 13.221, 5.992], [13.439, 7.175, 1.561], [13.658, 12.879, 11.424], [8.609, 7.205, 10.959], [11.137, 4.466, 12.01], [5.911, 7.249, 2.504], [9.158, 1.342, 0.841], [2.276, 12.146, 11.519], [10.52, 2.11, 3.939], [3.504, 2.776, 0.31], [4.044, 3.754, 11.869], [6.531, 5.721, 6.44], [2.62, 4.874, 1.205], [11.297, 4.055, 1.306], [8.74, 12.146, 10.512]], "Se": [[3.138, 0.555, 11.503], [12.654, 3.015, 3.199], [1.735, 1.271, 0.873], [6.161, 12.619, 10.599], [12.589, 13.636, 5.426], [9.315, 0.851, 9.839], [10.562, 5.125, 5.871], [0.376, 5.169, 0.478], [1.566, 7.605, 11.572], [8.585, 3.819, 12.393], [9.103, 3.398, 2.458], [6.293, 13.342, 0.903], [4.833, 10.366, 3.091], [5.467, 7.978, 6.667], [12.732, 8.688, 13.731], [2.287, 4.193, 10.287], [4.648, 9.399, 10.579], [13.531, 1.424, 10.953], [5.925, 0.014, 4.458], [11.66, 6.711, 3.017], [4.497, 4.527, 7.248], [6.492, 9.468, 13.434], [11.086, 3.779, 9.518], [6.406, 5.262, 3.883], [8.76, 10.421, 2.221], [5.468, 2.762, 1.545], [10.261, 13.787, 2.763], [5.58, 2.803, 10.34], [2.56, 4.711, 3.563], [12.343, 10.805, 3.087], [2.317, 1.1, 4.625], [1.596, 9.668, 8.364], [4.471, 1.104, 7.674], [8.182, 6.27, 8.815], [2.835, 11.28, 13.635], [11.067, 9.007, 8.009], [12.25, 12.022, 9.692], [9.24, 12.706, 6.275], [8.027, 6.497, 1.064], [12.569, 12.286, 13.543], [1.572, 10.936, 5.076], [5.84, 11.247, 7.284], [1.84, 7.003, 6.138], [9.278, 12.275, 12.902], [11.477, 1.852, 13.695], [4.002, 6.782, 0.519], [8.103, 9.417, 10.345], [10.921, 6.886, 11.394], [13.725, 6.356, 8.722], [8.041, 2.611, 6.785], [1.472, 13.171, 7.897], [0.153, 2.946, 7.365], [1.431, 8.311, 2.681]]}}, "structure_relaxed_by_dft": {"cubic_cell_side_angstrom": 13.89, "positions_angstrom": {"Ge": [[0.037, 10.302, 0.368], [3.569, 7.338, 10.285], [10.577, 2.548, 6.414], [4.89, 12.86, 2.912], [3.512, 6.763, 7.671], [12.489, 0.255, 1.358], [0.167, 5.603, 11.325], [2.525, 13.288, 1.98], [8.631, 8.932, 7.95], [7.363, 5.9, 12.548], [8.336, 0.476, 7.951], [4.84, 6.034, 12.208], [7.364, 12.018, 5.47], [1.821, 1.66, 9.567], [13.855, 9.208, 4.403], [12.116, 1.557, 8.614], [4.881, 3.556, 4.017], [0.778, 0.948, 6.239], [13.845, 11.335, 7.295], [11.176, 6.259, 8.433], [0.721, 12.42, 3.599], [11.598, 9.707, 10.392], [3.263, 7.221, 4.263], [3.386, 11.132, 9.624], [5.55, 0.888, 12.134], [8.82, 8.873, 13.856], [12.947, 4.973, 4.737], [8.49, 3.407, 9.785], [6.161, 13.413, 8.506], [7.407, 11.47, 0.556], [0.015, 8.562, 9.846], [7.169, 9.808, 4.06], [3.824, 13.311, 6.147], [13.394, 7.114, 1.609], [13.779, 12.895, 11.408], [8.552, 7.15, 10.773], [11.168, 4.468, 12.039], [6.071, 7.51, 2.185], [9.09, 1.339, 0.808], [2.301, 12.174, 11.788], [10.526, 1.982, 3.899], [3.547, 2.854, 0.382], [3.996, 3.76, 11.976], [6.422, 6.112, 6.354], [2.679, 4.986, 1.23], [11.279, 4.046, 1.317], [8.672, 12.315, 10.714]], "Se": [[3.081, 0.553, 11.618], [12.68, 2.878, 3.097], [1.697, 1.47, 1.096], [6.153, 12.669, 10.801], [13.028, 13.685, 4.962], [9.338, 0.905, 10.101], [10.706, 4.94, 5.905], [0.424, 5.171, 0.484], [1.546, 7.786, 11.678], [8.638, 3.839, 12.482], [9.097, 3.386, 2.518], [6.312, 13.458, 1.094], [4.942, 10.537, 3.331], [5.121, 8.201, 6.67], [12.224, 8.408, 0.045], [2.136, 4.174, 10.508], [4.798, 9.328, 10.415], [13.609, 1.378, 10.986], [6.063, 0.128, 4.697], [11.738, 6.562, 3.172], [4.619, 4.694, 7.334], [6.366, 9.598, 13.54], [11.146, 3.75, 9.539], [6.346, 5.585, 3.797], [8.842, 10.379, 2.184], [5.5, 2.761, 1.628], [10.219, 13.767, 2.655], [5.58, 2.793, 10.481], [2.632, 4.785, 3.592], [12.895, 11.003, 2.649], [2.629, 1.294, 4.857], [1.644, 9.733, 8.437], [4.547, 1.057, 7.868], [8.148, 6.35, 8.537], [2.879, 11.637, 0.237], [11.183, 9.025, 7.995], [12.462, 11.967, 9.605], [9.433, 12.875, 6.461], [8.095, 6.582, 0.879], [12.463, 12.253, 13.326], [1.788, 10.86, 5.064], [6.061, 11.335, 7.404], [1.654, 6.941, 6.122], [9.178, 12.35, 13.12], [11.413, 1.858, 13.686], [4.024, 6.927, 0.479], [8.323, 9.465, 10.405], [10.858, 6.826, 11.26], [13.809, 6.317, 8.859], [8.131, 2.608, 6.916], [1.46, 13.257, 7.919], [0.067, 2.901, 7.353], [1.411, 8.273, 2.541]]}}, "run_times": ["melt and quench on a learned NEP in LAMMPS, and an anneal on PET-MAD-S 1.6, 6 runs (100 atoms): 844 to 1,565 s each on 4 vCPUs (AMD EPYC).", "r²SCAN+rVV10 relaxation in VASP, 6 runs (100 atoms): 319 to 1,264 s each on 16 vCPUs (AMD EPYC, Intel Xeon).", "r²SCAN response to a field in VASP, 4 runs (100 atoms): 2,264 to 3,148 s each on 16 vCPUs (AMD EPYC).", "r²SCAN+rVV10 force constants in VASP, 4 runs (100 atoms): 411 to 595 s each on 16 vCPUs (AMD EPYC, Intel Xeon).", "r²SCAN+rVV10 elastic constants in VASP, 6 runs (100 atoms): 568 to 1,225 s each on 16 vCPUs (AMD EPYC, Intel Xeon).", "HSE06 levels in VASP, 4 runs (100 atoms): 133 to 157 s each on 16 vCPUs (AMD EPYC, Intel Xeon).", "r²SCAN optical spectrum in VASP, 4 runs (100 atoms): 314 to 632 s each on 16 vCPUs (AMD EPYC, Intel Xeon)."]}